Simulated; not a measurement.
{"formula": "Cs2HgCl4", "space_group": "Pnma", "property": "relaxed structure and ground state", "method": {"name": "BLYP", "program": "dft", "in_general": "The crystal is relaxed with density functional theory in a plane-wave PAW code, using BLYP, a GGA functional, with spin. DFT starts from a learned potential's guess (PET-MAD or PET-OMat) where that lies near the starting structure, and from the starting structure too where the guess goes far. A few collinear magnetic orders are tried wherever a moment survives, and the relaxation keeps the starting symmetry unless such an order lowers it. All this is at 0 K, for perfectly ordered crystals, without zero-point energy, spin–orbit coupling, a Hubbard U or long-range dispersion forces."}, "structure": {"cell": {"a": 10.219, "b": 8.125, "c": 14.643}, "sites": [["Cs", "4c", 0.0146, 0.25, 0.1859], ["Cs", "4c", 0.3801, 0.25, 0.9402], ["Hg", "4c", 0.2875, 0.25, 0.5745], ["Cl", "4c", 0.0339, 0.25, 0.9285], ["Cl", "4c", 0.1844, 0.25, 0.4096], ["Cl", "8d", 0.1781, 0.5058, 0.6465]], "relaxed_in": "BLYP", "starting_structure": "a calculated one from the Materials Project", "before_relaxation": {"space_group": "Pnma", "cell": {"a": 9.948, "b": 7.573, "c": 13.672}, "sites": [["Cs", "4c", 0.0157, 0.25, 0.1773], ["Cs", "4c", 0.3851, 0.25, 0.9252], ["Hg", "4c", 0.2881, 0.25, 0.5756], ["Cl", "4c", 0.0354, 0.25, 0.9144], ["Cl", "4c", 0.1788, 0.25, 0.4069], ["Cl", "8d", 0.1754, 0.5139, 0.6519]]}}, "values": {"volume_Å3_per_atom": 43.42, "density_g_per_cm3": 3.32, "formation_energy_eV_per_atom": -1.451, "band_gap_eV": 2.85, "least_direct_gap_eV": 2.85, "magnetic_order": "none"}, "notes_on_the_results": {"notes": ["Relaxed Cs₂HgCl₄: space group Pnma, 28 atoms in the primitive cell, 43.42 Å³ per atom, 3.32 g/cm³", "Neighbours: Cs1 has 7 Cl at 3.65 to 3.77 Å [2 more Cl at 4.42 Å]. Cs2 has 8 Cl at 3.54 to 4.14 Å. Hg has 4 Cl (1 at 2.52, 2 at 2.58 and 1 at 2.64 Å) [HgCl₄ tetrahedron, angles 102 to 116°]. Cl1 has 1 Hg at 2.52 Å and 2 Cs at 3.54 and 3.77 Å. Cl2 has 1 Hg at 2.64 Å and 5 Cs at 3.65 to 4.14 Å. Cl3 has 1 Hg at 2.58 Å and 4 Cs at 3.66 to 3.90 Å.", "Formation energy: −1.451 eV per atom, from bcc Cs (space group Im-3m), solid Hg (space group R-3m) and Cl₂ molecules.", "Magnetism: no moments survive from a start with parallel spins.", "Band gap (BLYP): 2.85 eV, direct, at Γ."]}, "run_times": {"this_calculation": ["The learned potential PET-MAD, first guess at the structure, which DFT may not use (28 atoms): 12 s on 4 vCPUs (AMD EPYC).", "BLYP single point (28 atoms, 12 k-points, spin-polarised): 50 s on 4 vCPUs (Intel Xeon).", "BLYP relaxation, 3 runs (28 atoms): from 7 s (12 k-points, 2 steps) to 18 s (36 k-points, 2 steps) on 16 vCPUs, summing to 42 s.", "BLYP single point with band energies (28 atoms, 12 k-points, bands at 28 k-points): 20 s on 16 vCPUs (AMD EPYC).", "BLYP single point with band energies (28 atoms, 12 k-points, bands at 4 k-points): 19 s on 4 vCPUs (AMD EPYC).", "Together these used 22 vCPU-minutes."]}}